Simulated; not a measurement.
{"formula": "Sc4Pd15Bi", "space_group": "P4/mmm", "property": "relaxed structure and formation energy", "method": {"name": "r²SCAN", "program": "our DFT code", "known_error": "On alloys and other crystals with few anions or none in our tests, it missed measured formation enthalpies by 0.05 eV per atom and volumes by 1.5% on average. Its competing phases and elements may have used any of our builds. Put on one zero, their energies agreed within 0.13 meV per atom in nine of ten, but about one magnetic run in fifty ended in another state."}, "notes": ["A learned potential took the relaxation's first steps, and DFT finished it. No distortion of lower symmetry was looked for, except any that an order of spins or orbitals brings, so the crystal may be unstable against one.", "The values with spin–orbit coupling rest on a further run, with no atom moved. All the others leave it out. In our tests on six compounds, our DFT code and VASP differed by 0.01 eV per atom on average in the coupling's effect on the formation energy.", "The hull is built from a list of measured and predicted phases of these elements, in the same method. Most of those were relaxed by a learned potential and then loosely by DFT, which in a few left the potential's cell as it was.", "In our tests the cohesive energies of 22 transition metals missed by 0.4 eV per atom on average, and a compound carries its elements' errors in proportion.", "Without spin–orbit coupling, which lowers free atoms of Tl, Pb, Bi and Po, the cohesive energy is too high.", "The states at the Fermi level are averaged over about 0.1 eV.", "A label such as Sc1 counts that element's sites, in the structure's order.", "The formation energy is relative to hcp Sc (ferromagnetic in r²SCAN, unlike the real metal; the moments lower that metal by about 40 meV per Sc atom), fcc Pd (ferromagnetic in r²SCAN, unlike the real metal; the moments lower that metal by about 10 meV per Pd atom) and rhombohedral Bi.", "Our list of phases has no other structure of this formula, so none was compared."], "values": {"formation_energy_eV_per_atom": -0.746, "energy_above_hull_meV_per_atom": 1, "cohesive_energy_eV_per_atom": 4.74, "band_gap_eV": 0.0, "states_at_fermi_level_per_eV_per_atom": 0.45, "unenhanced_sommerfeld_coefficient_mJ_per_K2_per_mol_of_atoms": 1.06, "density_g_per_cm3": 10.31, "volume_Å3_per_atom": 15.98, "magnetic_order": "none", "formation_energy_with_spin_orbit_eV_per_atom": -0.732, "band_gap_with_spin_orbit_eV": 0.0, "states_at_fermi_level_with_spin_orbit_per_eV_per_atom": 0.46, "dimensions_of_bonding": 3, "is_polar": false, "nearest_neighbours_Å": {"Sc–Pd": 2.78, "Pd–Pd": 2.79, "Pd–Bi": 2.83}, "neighbours": {"Sc1 and Sc2": "12 Pd at 2.78 to 2.83 Å [cuboctahedron]", "Pd1": "4 Bi at 2.83 Å and 8 Pd at 2.90 Å [cuboctahedron]", "Pd2, Pd3 and Pd4": "4 Sc at 2.80 to 2.83 Å and 8 Pd at 2.79 to 2.83 Å [cuboctahedron]", "Pd5": "8 Pd (2 at 2.79, 4 at 2.83 and 2 at 2.90 Å), 2 Sc at 2.83 Å and 2 Bi at 2.90 Å [cuboctahedron]", "Pd6": "4 Sc (2 at 2.78 and 2 at 2.82 Å) and 8 Pd (2 at 2.81, 2 at 2.82 and 4 at 2.83 Å) [cuboctahedron]", "Bi": "12 Pd (4 at 2.83 and 8 at 2.90 Å) [cuboctahedron]"}, "shortest_distances_of_other_pairs_Å": {"Sc–Sc": 3.92, "Bi–Bi": 4.0}, "lowest_mixture_of_other_formulas": [{"formula": "Sc2Pd9Bi", "space_group": "P4/mmm", "share_of_atoms": 0.6, "formation_energy_eV_per_atom": -0.668, "structure_is_from": "Alexandria"}, {"formula": "ScPd3", "space_group": "Pm-3m", "share_of_atoms": 0.4, "formation_energy_eV_per_atom": -0.867, "structure_is_from": "the Materials Project"}], "energy_above_that_mixture_meV_per_atom": 1}, "structure": {"cell": {"a": 3.998, "c": 19.99}, "sites": [["Sc", "2g", 0, 0, 0.2057], ["Sc", "2g", 0, 0, 0.4016], ["Pd", "1c", 0.5, 0.5, 0], ["Pd", "2e", 0, 0.5, 0.5], ["Pd", "2h", 0.5, 0.5, 0.2025], ["Pd", "2h", 0.5, 0.5, 0.4012], ["Pd", "4i", 0, 0.5, 0.1052], ["Pd", "4i", 0, 0.5, 0.3023], ["Bi", "1a", 0, 0, 0]], "relaxed_in": "r²SCAN", "before_relaxation": {"source": "a calculated one from the Alexandria database", "space_group": "P4/mmm", "cell": {"a": 4.035, "c": 20.155}, "sites": [["Sc", "2g", 0, 0, 0.2065], ["Sc", "2g", 0, 0, 0.4018], ["Pd", "1c", 0.5, 0.5, 0], ["Pd", "2e", 0, 0.5, 0.5], ["Pd", "2h", 0.5, 0.5, 0.2024], ["Pd", "2h", 0.5, 0.5, 0.4011], ["Pd", "4i", 0, 0.5, 0.1053], ["Pd", "4i", 0, 0.5, 0.3024], ["Bi", "1a", 0, 0, 0]]}}, "notes_on_the_results": {"notes": ["The relaxed crystal is itself among the listed phases, one from Alexandria.", "No lower state came from starting with parallel spins."]}, "run_times": {"relaxation_and_ground_state": ["The learned potential PET-MAD, first guess at the structure, which DFT may not use (20 atoms): 13 s on 4 vCPUs (AMD EPYC).", "Our DFT code, r²SCAN single point, 4 runs (20 atoms): from 16 s (32 k-points, spin-polarised) to 34 s (98 k-points, spin-polarised, light settings) on 4 vCPUs (Intel Xeon), summing to 98 s.", "Our DFT code, r²SCAN single point (20 atoms, 676 k-points): 36 s on 16 vCPUs (Intel Xeon).", "Our DFT code, r²SCAN relaxation (20 atoms, 128 k-points, 5 steps): 11 s on 16 vCPUs (Intel Xeon).", "Our DFT code, r²SCAN single point with band energies (20 atoms, 144 k-points, bands at 96 k-points): 29 s on 16 vCPUs (Intel Xeon).", "Our DFT code, r²SCAN single point with density of states (20 atoms, 50 k-points, 400-point k-mesh for the density of states): 13 s on 16 vCPUs (Intel Xeon).", "Our DFT code, r²SCAN+SOC single point with density of states (20 atoms, 50 k-points, 400-point k-mesh for the density of states): 37 s on 16 vCPUs (AMD EPYC).", "Together these used 41 vCPU-minutes."]}}